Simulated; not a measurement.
{"formula": "FrKSnS3", "space_group": "C2/m", "property": "electric field gradients and quadrupole couplings", "method": {"name": "r²SCAN+rVV10", "program": "dft", "known_error": "In our tests on 74 crystals, 83 quadrupole couplings of various elements lay typically 10% from the measured ones, and within 25% four times in five, though small ones can be far off."}, "notes": ["The gradients are for atoms at rest. Vzz is the tensor's principal value of largest size. A coupling is the size of eQVzz/h, for the isotope's tabulated quadrupole moment Q (Stone, IAEA, INDC(NDS)-0833, 2021). A site's number counts its element's sites in the structure's order.", "Spin–orbit coupling is left out, which can move the gradients at and beside Sn. In our tests it moved some heavy elements' by next to nothing, and Bi's in Bi₂Se₃ by over half.", "We haven't compared a gradient at Fr with measurement, so the known error doesn't cover it.", "The remaining notes are on the crystal's structure and ground state.", "Nearly all the compounds of Fr from which the hull is built are copies of like elements' compounds, so a missing competing phase is likelier than usual.", "The gap in r²SCAN+rVV10 is typically 20 to 30% too narrow, by our tests."], "caution": "Some of these results are doubtful; see the notes after them.", "values": {"sites": {"Fr": {"Vzz_1e21_V_per_m2": 11.3, "asymmetry": 0.06}, "K": {"Vzz_1e21_V_per_m2": -0.8, "asymmetry": 0.75, "Vzz_axis": "at 33° to its shortest bond (to S)", "isotope": "39K", "quadrupole_coupling_size_MHz": 1.16, "highest_NQR_line_MHz": 0.634}, "Sn": {"Vzz_1e21_V_per_m2": -14.6, "asymmetry": 0.95}, "S1": {"Vzz_1e21_V_per_m2": -12.2, "asymmetry": 0.53, "isotope": "33S", "quadrupole_coupling_size_MHz": 20.6, "highest_NQR_line_MHz": 10.7}, "S2": {"Vzz_1e21_V_per_m2": 16.2, "asymmetry": 0.16, "isotope": "33S", "quadrupole_coupling_size_MHz": 27.2, "highest_NQR_line_MHz": 13.7}, "S3": {"Vzz_1e21_V_per_m2": 16.2, "asymmetry": 0.08, "isotope": "33S", "quadrupole_coupling_size_MHz": 27.1, "highest_NQR_line_MHz": 13.6}}}, "structure": {"cell": {"a": 14.101, "b": 7.081, "c": 10.151, "beta": 128.35}, "sites": [["Fr", "4i", 0.1912, 0, 0.8208], ["K", "4i", 0.4201, 0, 0.6409], ["Sn", "4i", 0.1322, 0, 0.2003], ["S", "4g", 0, 0.2551, 0], ["S", "4i", 0.1311, 0, 0.4291], ["S", "4i", 0.3209, 0, 0.2592]], "relaxed_in": "r²SCAN+rVV10", "starting_structure": "a guess, made by putting other elements into another crystal's structure, with its cell estimated from like compounds, by learned potentials and a fit to DFT's volumes"}, "ground_state": {"method": "r²SCAN+rVV10", "program": "dft", "energy_above_hull_meV_per_atom": 0, "magnetic_order": "none"}, "notes_on_the_results": {"notes": ["Where the asymmetry is near 1, Vzz's sign and axis say little.", "The remaining notes are on the crystal's structure and ground state.", "The crystal's relaxation began in space group P-1 with 12 atoms in the primitive cell, and ended within 0.03 Å of the higher symmetry of space group C2/m."]}, "run_times": {"this_property": ["r²SCAN+rVV10 single point with electric field gradients (12 atoms, 120 k-points): 9 s on 16 vCPUs (AMD EPYC)."]}}